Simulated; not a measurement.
{"formula": "LaAuZn4", "space_group": "Cmcm", "property": "Bader charges", "method": {"name": "r²SCAN, with Bader's analysis of the density", "program": "our DFT code", "known_error": "In our tests on over 100 crystals, our DFT code's and VASP's mean charges of an element differed by 0.01 e in the median, and by about 0.3 e at most, in perchlorates, where our DFT code's match a calculation with all the electrons."}, "notes": ["Sites are numbered by element in the order of the structure's list, and are given only where an element's atoms differ by 0.05 e or more.", "A Bader charge is not an oxidation state: in a salt it's usually smaller, and in an alloy it also counts how the atoms share the space.", "Our own script averages the atoms' charges, and gives any maximum of the density on a bond between two like atoms of a non-metal or metalloid to those atoms.", "Electrons between the atoms, as in an electride, count as an atom's unless the density has a maximum there.", "The values leave out spin–orbit coupling."], "structure": {"cell": {"a": 4.429, "b": 15.751, "c": 6.606}, "sites": [["La", "4c", 0, 0.3728, 0.25], ["Au", "4c", 0, 0.7291, 0.25], ["Zn", "4a", 0, 0, 0], ["Zn", "4c", 0, 0.5669, 0.25], ["Zn", "8f", 0, 0.1654, 0.0625]], "relaxed_in": "r²SCAN", "starting_structure": "a calculated one from the Alexandria database"}, "values": {"mean_charges_e": {"La": 1.46, "Au": -1.11, "Zn": -0.09}, "charges_of_unlike_sites_e": {"Zn1": -0.29, "Zn2": -0.1, "Zn3": 0.02}, "mean_basin_volumes_Å3": {"La": 22.1, "Au": 23.8, "Zn": 17.3}}, "ground_state": {"method": "r²SCAN", "program": "our DFT code", "energy_above_hull_meV_per_atom": 108, "magnetic_order": "none"}, "run_times": {"this_property": ["Our DFT code, r²SCAN single point with Bader charges (12 atoms, 384 k-points): 10 s on 16 vCPUs (AMD EPYC)."]}}